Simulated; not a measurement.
{"formula": "Bi2InNbO7", "space_group": "Imma", "property": "band gap under pressure", "method": {"name": "r²SCAN, from cells of slightly less and more volume with the shape and atoms relaxed, at 0 K", "program": "dft", "known_error": "In our tests of r²SCAN on nine mostly stiff crystals without moments, the gap's dE/d ln V was on average 1.0 eV from the measured one and its dE/dP 7 meV per GPa, though a soft crystal's error per GPa can be many times that."}, "notes": ["The slopes leave out spin–orbit coupling, which can change them.", "The remaining notes are on the crystal's structure and ground state.", "The gap of an oxide of Zn, Cd, In or tetravalent Sn in r²SCAN is often half the real one.", "With spin–orbit coupling a gap in r²SCAN is usually too narrow, so it needn't be nearer the real one than the gap without."], "values": {"gap_slope_with_pressure_meV_per_GPa": -12.0, "gap_slope_with_log_volume_eV": 1.89, "least_direct_gap_slope_with_log_volume_eV": 1.89, "hydrostatic_bulk_modulus_GPa": 158}, "structure": {"cell": {"a": 7.479, "b": 7.578, "c": 10.682}, "sites": [["Bi", "4a", 0, 0, 0], ["Bi", "4c", 0.25, 0.25, 0.25], ["In", "4d", 0.25, 0.25, 0.75], ["Nb", "4b", 0, 0, 0.5], ["O", "4e", 0, 0.25, 0.1295], ["O", "4e", 0, 0.25, 0.4518], ["O", "4e", 0, 0.25, 0.8492], ["O", "16j", 0.1955, 0.0259, 0.6256]], "relaxed_in": "r²SCAN", "starting_structure": "a calculated one from the Materials Project"}, "ground_state": {"method": "r²SCAN", "program": "dft", "energy_above_hull_meV_per_atom": 58, "band_gap_eV": 2.38, "band_gap_with_spin_orbit_eV": 2.03, "magnetic_order": "none"}, "notes_on_the_results": {"notes": ["With 2% less and more volume (steps of 0.02 in ln V), and the shape and atoms relaxed, the pressure changes by +3.30 and −3.00 GPa, which is a bulk modulus of 158 GPa. Each 1% of volume changes a by 0.44%, b by 0.19% and c by 0.37%.", "The r²SCAN gap changes by −39 meV when squeezed and by +36 meV when stretched, so dE/d ln V is 1.89 eV and dE/dP is −12.0 meV per GPa.", "The gap stays direct, so the least direct gap has nearly the same slope."]}, "run_times": {"this_property": ["r²SCAN relaxation in a fixed cell, 6 runs (22 atoms, 5×5×5 k-mesh): from 13 s (2 steps) to 21 s (5 steps) on 16 vCPUs (AMD EPYC), summing to 98 s.", "r²SCAN single point with band energies, 3 runs (22 atoms, 3×3×3 k-mesh, bands at 39 k-points): 7 to 8 s each on 16 vCPUs (AMD EPYC), summing to 23 s.", "Together these used 32 vCPU-minutes."]}}